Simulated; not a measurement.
{"formula": "CsAgPbF6", "space_group": "P312", "property": "orbital make-up of the electronic states", "method": {"name": "r²SCAN, with Löwdin's projections of the states", "program": "our DFT code", "known_error": "In our tests on 61 crystals, our DFT code and VASP agreed within 0.05 eV on a centre and 1 point on a share nine times in ten, but another choice of orbitals often changes a share by 10 to 60% of itself, and typically moves a centre by 0.1 eV, or by 0.3 for an early metal's d and 0.7 for a metal's p."}, "notes": ["Our DFT code projects the states on free atoms' orbitals, made orthogonal by Löwdin's method, and our own script averages over energy, so counts and shares are approximate.", "A shell's centre is the mean energy of the middle 80% of its filled states, over all its element's atoms, and its marks are the means around their 10% and 90% points. Its count includes its share of the bonds, so a formally empty shell has one too.", "What a shell has below the lowest energy that is counted, as in the 2s bands of N, O and F, is left out, so its count can be short.", "Energies are from the valence-band top, and states are counted down to −12 eV, or −17 for Cs 5p and Pb 6s. A shell may have gaps between its marks, so its centre is a mean and needn't be a level. Weight in a distant band can pull a mark far out, and the centre too.", "The shares of the highest filled and the lowest empty state are means over any states that are degenerate with them. Those within 0.3 eV can differ, since a flatter band nearby can outweigh that state.", "The rest of the states lies in shells that aren't named, such as most elements' outer s, or in no orbital, as between the atoms. Most metals' empty p shells aren't projected on, so their neighbours' counts and shares take in part of that weight.", "The empty d shell of Cs isn't projected on, so the other atoms' shares take in part of that weight.", "These states are calculated without spin–orbit coupling, which would split Cs 5p and Pb 6p.", "The remaining notes are on the crystal's structure and ground state.", "r²SCAN puts Cu's and Ag's filled d levels too high, so such a compound's gap is typically 1 to 2 eV too narrow, and can close."], "values": {"filled_shells": {"Cs 5p": {"electrons_per_atom": 6.0, "centre_eV": -6.22, "lower_mark_eV": -6.3, "upper_mark_eV": -5.0}, "Ag 4d": {"electrons_per_atom": 10.0, "centre_eV": -0.5, "lower_mark_eV": -2.1, "upper_mark_eV": 0.0}, "Pb 6s": {"electrons_per_atom": 0.8, "centre_eV": -8.07, "lower_mark_eV": -8.1, "upper_mark_eV": -7.7}, "Pb 6p": {"electrons_per_atom": 0.7, "centre_eV": -4.84, "lower_mark_eV": -5.1, "upper_mark_eV": -4.0}, "F 2p": {"electrons_per_atom": 5.6, "centre_eV": -3.54, "lower_mark_eV": -5.2, "upper_mark_eV": -2.8}}, "shares_within_0.3_eV_of_the_valence_band_top_percent": {"Ag 4d": 83, "F 2p": 16, "the rest": 1}, "shares_within_0.3_eV_of_the_conduction_band_bottom_percent": {"Pb 6s": 36, "F 2p": 36, "Ag 4d": 1, "the rest": 27}, "shares_of_the_highest_filled_state_percent": {"Ag 4d": 82, "F 2p": 17, "the rest": 1}, "shares_of_the_lowest_empty_state_percent": {"F 2p": 32, "Pb 6s": 31, "Ag 4d": 1, "the rest": 36}}, "structure": {"cell": {"a": 6.154, "c": 6.184}, "sites": [["Cs", "1a", 0, 0, 0], ["Ag", "1d", "1/3", "2/3", 0.5], ["Pb", "1f", "2/3", "1/3", 0.5], ["F", "6l", 0.3984, 0.0453, 0.6909]], "relaxed_in": "r²SCAN", "starting_structure": "a calculated one from the Alexandria database"}, "ground_state": {"method": "r²SCAN", "program": "our DFT code", "energy_above_hull_meV_per_atom": 42, "magnetic_order": "none"}, "notes_on_the_results": {"notes": ["The highest energy at which Cs 5p holds most of the states is −6.04 eV, and the next band begins 1.00 eV above that.", "The remaining notes are on the crystal's structure and ground state.", "The crystal's relaxation began in space group C2 with 9 atoms in the primitive cell, and ended within 0.03 Å of the higher symmetry of space group P312."]}, "run_times": {"this_property": ["Our DFT code, r²SCAN single point with density of states (9 atoms, 100 k-points, 1,089-point k-mesh for the density of states): 17 s on 16 vCPUs (AMD EPYC)."]}}